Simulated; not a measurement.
{"series": "Zn in place of Al at the interfaces of CuAl2 (θ phase)", "what_changes": "the other material or the faces that meet", "about": "These values are gathered from the members' own records, and the series may have further members that aren't given here. A pair of members is compared in the methods that have both. The methods disagree on it if two put it in opposite orders, each by more than any stated margin, and it's otherwise too close to tell if one is within that margin. Signs are counted likewise. A percentage is null where the mean size is within the margin. Agreement between methods doesn't show that they're right.", "quantities": [{"quantity": "segregation energy, in eV: the guest's lowest form at the interface less its lowest in the bulk, so negative where it's bound", "methods_and_checks": [{"for": ["coincidence interface of Al-terminated θ-CuAl2(001) with two sheets of graphene"], "about": "r²SCAN+rVV10 relaxations, from a learned potential's search, with the other methods as single points on those structures, scaled to their own lattices. They're at 0 K, with one guest in a small periodic cell. A guest is kept to its named sort of site, in the bulk too, though it may prefer another. In our tests on 6 cases at interfaces, twice the area moved the lowest segregation energy by 0.04 eV on average (8% of the mean size, and at most 0.11 eV), and the change in the work of separation by 0.07 eV on average (8% of the mean size, and at most 0.18 eV). Harder searches on other potentials found a form over 0.05 eV lower, in the bulk or at the interface, in none of 20 random cases, and on the faces in 4 of 20. None of those tests had a compound wire or SiO2. Too few measurements could be compared to pass or fail our segregation energies at interfaces. Against the only one, a loosely measured enthalpy at Al's interface with Al₂O₃, r²SCAN bound the guest too weakly, by 57% of the measured size."}, {"for": ["coincidence interface of Al-terminated θ-CuAl2(001) with TiN(001)"], "about": "r²SCAN relaxations, from a learned potential's search, with the other methods as single points on those structures, scaled to their own lattices. They're at 0 K, with one guest in a small periodic cell. A guest is kept to its named sort of site, in the bulk too, though it may prefer another. In our tests on 6 cases at interfaces, twice the area moved the lowest segregation energy by 0.04 eV on average (8% of the mean size, and at most 0.11 eV), and the change in the work of separation by 0.07 eV on average (8% of the mean size, and at most 0.18 eV). Harder searches on other potentials found a form over 0.05 eV lower, in the bulk or at the interface, in none of 20 random cases, and on the faces in 4 of 20. None of those tests had a compound wire or SiO2. Too few measurements could be compared to pass or fail our segregation energies at interfaces. Against the only one, a loosely measured enthalpy at Al's interface with Al₂O₃, r²SCAN bound the guest too weakly, by 57% of the measured size."}], "members": [{"member": "coincidence interface of Al-terminated θ-CuAl2(001) with two sheets of graphene", "note": "In RPBE+D4, at the interface, the program questioned a state or an energy (dispersion_reference_change).", "r²SCAN+rVV10": -0.2, "rev-vdW-DF2": -0.21, "RPBE+D4": -0.31}, {"member": "coincidence interface of Al-terminated θ-CuAl2(001) with TiN(001)", "r²SCAN": -0.04, "PBEsol": 0.01, "RPBE": 0.0}]}, {"quantity": "change in the ideal work of separation, in eV for each guest, when the interface is parted into two free faces, with the guest on the face of the wire", "methods_and_checks": [{"for": ["coincidence interface of Al-terminated θ-CuAl2(001) with two sheets of graphene"], "about": "r²SCAN+rVV10 relaxations, from a learned potential's search, with the other methods as single points on those structures, scaled to their own lattices. They're at 0 K, with one guest in a small periodic cell. A guest is kept to its named sort of site, in the bulk too, though it may prefer another. In our tests on 6 cases at interfaces, twice the area moved the lowest segregation energy by 0.04 eV on average (8% of the mean size, and at most 0.11 eV), and the change in the work of separation by 0.07 eV on average (8% of the mean size, and at most 0.18 eV). Harder searches on other potentials found a form over 0.05 eV lower, in the bulk or at the interface, in none of 20 random cases, and on the faces in 4 of 20. None of those tests had a compound wire or SiO2. This sort missed its lab check, of the sign of a guest's effect on adhesion. With the guest in the lowest form that counted on either face, r²SCAN (in some cases r²SCAN+rVV10) had the right sign in 12 of 13 cases where it lowers a measured adhesion, and in 6 of 11 where it raises one (3 of 11 before we found values on oxides' faces unsound, and stopped counting them). With the guest kept on the wire's face those were 9 of 13 and 9 of 11. Most of the measurements are loose, and a bare face can be far more reactive than a real one."}, {"for": ["coincidence interface of Al-terminated θ-CuAl2(001) with TiN(001)"], "about": "r²SCAN relaxations, from a learned potential's search, with the other methods as single points on those structures, scaled to their own lattices. They're at 0 K, with one guest in a small periodic cell. A guest is kept to its named sort of site, in the bulk too, though it may prefer another. In our tests on 6 cases at interfaces, twice the area moved the lowest segregation energy by 0.04 eV on average (8% of the mean size, and at most 0.11 eV), and the change in the work of separation by 0.07 eV on average (8% of the mean size, and at most 0.18 eV). Harder searches on other potentials found a form over 0.05 eV lower, in the bulk or at the interface, in none of 20 random cases, and on the faces in 4 of 20. None of those tests had a compound wire or SiO2. This sort missed its lab check, of the sign of a guest's effect on adhesion. With the guest in the lowest form that counted on either face, r²SCAN (in some cases r²SCAN+rVV10) had the right sign in 12 of 13 cases where it lowers a measured adhesion, and in 6 of 11 where it raises one (3 of 11 before we found values on oxides' faces unsound, and stopped counting them). With the guest kept on the wire's face those were 9 of 13 and 9 of 11. Most of the measurements are loose, and a bare face can be far more reactive than a real one."}], "members": [{"member": "coincidence interface of Al-terminated θ-CuAl2(001) with two sheets of graphene", "note": "In RPBE+D4, at the interface, the program questioned a state or an energy (dispersion_reference_change). In RPBE+D4, on the faces, the program questioned a state or an energy (dispersion_reference_change).", "r²SCAN+rVV10": -0.01, "rev-vdW-DF2": -0.02, "RPBE+D4": 0.01}, {"member": "coincidence interface of Al-terminated θ-CuAl2(001) with TiN(001)", "r²SCAN": -0.22, "PBEsol": -0.26, "RPBE": -0.31}]}]}